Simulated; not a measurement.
{"formula": "LaMgCoGe2", "space_group": "I-4m2", "property": "magnetocrystalline anisotropy and orbital moments", "method": {"name": "r²SCAN with spin–orbit coupling, in the projected form, by second variation, summed by tetrahedra", "program": "dft", "known_error": "On 20 ferromagnetic metals in our tests, given their measured structures and orders, it had the measured easy direction for 16 and the anisotropy constant within a factor of two for 10, but another order can reverse its sign. r²SCAN has no unique form for spins that can tilt. On 60 random magnets with small cells, in the DFT code but with smearing, older PAW data and coarser k-meshes, the spin–orbit part in its multicollinear form, which we trust less, differed from the projected form's by a median of 21%, and had the other sign for 6. In the projected form, second variation came within 10% of self-consistent runs for 56 of the 58 of those that had both."}, "notes": ["In the calculated order, spins are opposed in all of the Co–Co pairs at 4.25 Å and in none at 6.01 Å. The real crystal's pattern can be another.", "The anisotropy is for 0 K, and includes the dipolar energy. We haven't tested the orbital moments against measurements.", "The remaining notes are on the crystal's structure and ground state.", "r²SCAN puts the magnetic metals Cr, Fe and Co too low in energy beside many of their compounds, so one that has been made can seem unstable, most of all where that element is among its competing phases.", "r²SCAN can give a metal moments that are too large, or that the real one lacks, and can choose the wrong order."], "caution": "Some of these results are doubtful; see the notes after them.", "structure": {"cell": {"a": 4.25, "c": 10.962}, "sites": [["La", "2a", 0, 0, 0], ["Mg", "2c", 0, 0.5, 0.25], ["Co", "2d", 0, 0.5, 0.75], ["Ge", "4e", 0, 0, 0.3826]], "relaxed_in": "r²SCAN", "starting_structure": "a calculated one from the Open Quantum Materials Database"}, "values": {"anisotropy_constant_MJ_per_m3": -0.067, "anisotropy_energy_meV_per_magnetic_atom": -0.042, "easy_plane_at_right_angles_to": "c", "direction_is_clear_of_the_k_point_error": false, "orbital_moments_μB": {"spins along c": {"Co": 0.098}, "spins along [110]": {"Co": 0.092}}}, "ground_state": {"method": "r²SCAN", "program": "dft", "energy_above_hull_meV_per_atom": 91, "magnetic_order": "antiferromagnetic"}, "notes_on_the_results": {"notes": ["Spin–orbit coupling is added to the collinear state by second variation. In r²SCAN the spin moments within atomic spheres are Co ±1.70 μB.", "The spins come out lying in the plane at right angles to c. Along c they cost 0.042 meV per magnetic atom more, so K = −0.067 MJ/m³, to within about 0.040 from the k-points and how they are summed. K is too near its error, so which direction is easier isn't settled. The order has less symmetry than the crystal, and this is for the domain whose spins are reversed by the shortest step along [1 −1 1] and kept by that along [111].", "In meV per magnetic atom, the energy along [110] less that along c is made of +0.0055 from spin–orbit coupling in second variation with smearing, −0.0489 from removing the smearing and +0.0019 from the dipolar fields between the atoms (without a sample's shape). Half the change in each element's spin–orbit energy is La +0.0358, Mg +0.0012, Co −0.0633, Ge +0.0376. That splits what two elements cause together equally between them, and would add up to the first part if second order were exact. The shares leave out what removing the smearing adds, so they are at best a rough guide to which element causes the anisotropy.", "Orbital moments are means over a site's atoms, projected on orthogonalised (Löwdin) atomic orbitals, in second variation, and positive where parallel to the atom's spin.", "The elements' parts nearly cancel, so second variation may be far off a self-consistent result.", "The dipolar part is summed over the spin density of the run without spin–orbit coupling. It leaves out each atom's field on itself, taking an atom to be all the points that lie nearest to it. With touching spheres as the atoms, it would be +0.001 meV per magnetic atom, in place of +0.002.", "In its projected form, r²SCAN sees the spin density only along the direction that is being tested, so a tilt of the spins away from that direction has no exchange field.", "The finest k-mesh has 1,728 points. The directions' energies are summed on it by tetrahedra, which have no smearing but converge more slowly with the k-mesh. The density, the spin and orbital moments and the elements' shares have a Gaussian smearing of 0.1 eV. The PAW data and the cutoff, of 561 eV, are the defaults of the DFT code."]}, "run_times": {"this_property": ["r²SCAN single point (10 atoms, 216 k-points, spin-polarised): 31 s on 8 vCPUs (Intel Xeon).", "NumPy and SciPy, dipolar sum over the spin density: 4 s on 8 vCPUs (Intel Xeon).", "r²SCAN single point with force-theorem magnetic anisotropy, continued from the converged state (10 atoms, 216 k-points, 1,728-point k-mesh for the non-self-consistent bands, spin-polarised): 4.0 min on 8 vCPUs (Intel Xeon).", "Together these used 36 vCPU-minutes."]}}